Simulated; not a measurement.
{"formula": "Sr2LaYSe4", "space_group": "P2/m", "property": "orbital make-up of the electronic states", "method": {"name": "r²SCAN+rVV10, with Löwdin's projections of the states", "program": "our DFT code", "known_error": "In our tests on 61 crystals, our DFT code and VASP agreed within 0.05 eV on a centre and 1 point on a share nine times in ten, but another choice of orbitals often changes a share by 10 to 60% of itself, and typically moves a centre by 0.1 eV, or by 0.3 for an early metal's d and 0.7 for a metal's p."}, "notes": ["Our DFT code projects the states on free atoms' orbitals, made orthogonal by Löwdin's method, and our own script averages over energy, so counts and shares are approximate.", "A shell's centre is the mean energy of the middle 80% of its filled states, over all its element's atoms, and its marks are the means around their 10% and 90% points. Its count includes its share of the bonds, so a formally empty shell has one too.", "Energies are from the Fermi level, and states are counted down to −12 eV, or −17 for La 5d, Y 4d and Se 4p. A shell may have gaps between its marks, so its centre is a mean and needn't be a level. Weight in a distant band can pull a mark far out, and the centre too.", "Densities of states are of both spins, and are converged to about 5%, except beside narrow peaks and in dips. Those at the Fermi level are averaged over about 0.1 eV, so beside a steep edge they take in its tail.", "The rest of the states lies in shells that aren't named, such as most elements' outer s, or in no orbital, as between the atoms. Most metals' empty p shells aren't projected on, so their neighbours' counts and shares take in part of that weight.", "The empty d shell of Sr is projected on for the shares, and not for the counts.", "The d shells of Sr, La and Y are wide enough to take in part of the neighbours' states, so their weight in the filled states and at the Fermi level can be too high.", "The f shell of La is empty in the free atom, so its count is mixed in from other states, and its weight in the filled states and at the Fermi level depends much on the projection.", "These states are calculated without spin–orbit coupling, which would split Se 4p."], "structure": {"cell": {"a": 7.377, "b": 4.249, "c": 7.488, "beta": 109.04}, "sites": [["Sr", "1a", 0, 0, 0], ["Sr", "1e", 0.5, 0.5, 0], ["La", "1f", 0, 0.5, 0.5], ["Y", "1g", 0.5, 0, 0.5], ["Se", "2m", 0.2567, 0, 0.7421], ["Se", "2n", 0.2636, 0.5, 0.2642]], "relaxed_in": "r²SCAN+rVV10", "starting_structure": "a calculated one from the Alexandria database"}, "values": {"filled_shells": {"La 5d": {"electrons_per_atom": 2.2, "centre_eV": null, "lower_mark_eV": null, "upper_mark_eV": -0.2}, "La 4f": {"electrons_per_atom": 0.2, "centre_eV": -2.94, "lower_mark_eV": -4.8, "upper_mark_eV": -0.1}, "Y 4d": {"electrons_per_atom": 2.0, "centre_eV": null, "lower_mark_eV": null, "upper_mark_eV": -0.2}, "Se 4p": {"electrons_per_atom": 4.9, "centre_eV": -4.48, "lower_mark_eV": -5.5, "upper_mark_eV": -3.7}}, "states_at_the_fermi_level_per_eV_per_atom": 0.4, "mean_states_per_eV_per_atom_in_ranges_from_the_fermi_level": {"−1.5 to 0 eV": 0.17, "−0.3 to 0 eV": 0.38, "0 to 0.3 eV": 0.41, "0 to 1.5 eV": 0.97}, "shares_at_the_fermi_level_percent": {"Y 4d": 31, "La 5d": 30, "Sr 4d": 21, "Se 4p": 7, "La 4f": 5, "the rest": 5}, "states_at_the_fermi_level_per_eV_per_atom_of_its_element": {"Sr 4d": 0.34, "La 5d": 0.98, "La 4f": 0.17, "Y 4d": 1.01, "Se 4p": 0.061}}, "ground_state": {"method": "r²SCAN+rVV10", "program": "our DFT code", "energy_above_hull_meV_per_atom": 47, "magnetic_order": "none"}, "notes_on_the_results": {"notes": ["Part of La 5d lies far down, among the s bands, which pull its lower mark down to −10.5 eV, and can pull its centre too, which comes out at −3.66 eV, so neither is given as a value.", "Part of Y 4d lies far down, among the s bands, which pull its lower mark down to −10.3 eV, and can pull its centre too, which comes out at −3.62 eV, so neither is given as a value.", "Within 1.5 eV of the Fermi level the density of states, per eV and atom and averaged over about 0.1 eV, is highest (3.70) at the upper end of that range. Unaveraged, it is under 0.002, as in a gap or a very light band, from about −3.11 to −1.21 eV."]}, "run_times": {"this_property": ["Our DFT code, r²SCAN+rVV10 single point with density of states, 2 runs (8 atoms, 225 k-points, 1,600-point k-mesh for the density of states): 46 to 48 s each on 16 vCPUs (AMD EPYC).", "Of these, the runs added for the analysis of the shells (methods run: r²SCAN+rVV10) used 12 vCPU-minutes.", "Of these, the runs added for the analysis of the Fermi level (methods run: r²SCAN+rVV10) used 13 vCPU-minutes.", "A calculation may also rest on runs that weren't added for it."]}}